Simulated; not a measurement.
{"series": "Re through openings in monolayer 1H-MoS₂", "what_changes": "the opening", "about": "These values are gathered from the members' own records, and the series may have further members that aren't given here. A pair of members is compared in the methods that have both. The methods disagree on it if two put it in opposite orders, each by more than any stated margin, and it's otherwise too close to tell if one is within that margin. Signs are counted likewise. A percentage is null where the mean size is within the margin. Agreement between methods doesn't show that they're right.", "quantities": [{"quantity": "the barrier for one neutral atom to pass through, from where it lands on the upper face (0 where it falls into the opening; a low one can hide a deep trap, as it leaves out the energy to get away), in eV", "methods_and_checks": ["Plane-wave PAW DFT in our DFT code, on a neutral, free-standing sheet. r²SCAN+rVV10 (in TaS₂ and NbS₂, rev-vdW-DF2) relaxed the minima and paths, which the learned potential PET-MAD-S 1.6 proposed, and the other functionals are single points at its structures. The barriers are unchecked, as we found no measured one for a metal's passage through a known opening. Against related measurements, mostly on supported sheets or bulk crystals, r²SCAN+rVV10 missed two of our marks. Taking a top under the free atom's energy plus 0.3 eV as passable, it gave 4 of 5 reported outcomes (3 of them inferred with DFT's help), but not the only one that was blocked, Au at bilayer silica. For K on graphene it gave a binding 46% (0.46 eV) stronger, and a height just over 7% lower, than those on graphite, against marks of 25% and 7%. It met our marks on 6 bond lengths in graphene's holes (1.2% off on average; 4 are EXAFS fits of N-doped carbon powders) and on adatoms' sites and magnetism (5 of 6 right, but not Co's site). The search can miss a lower path or minimum. A second one, with other random starts and twice the effort, moved 5 of 58 random cases' barriers by over 0.1 eV: one down by 0.4 eV (53%), and four up by 8 to 14%. Another learned potential led DFT to a barrier over 0.1 eV lower in 2 of 27 (by 4 to 5%), and to such a deeper minimum in 1 of 28 (by 7% of its binding). Cells about twice as large moved 10 barriers by 0.05 eV on average (1.5% of their mean, but 45% of the smallest), and their binding energies by up to 7%, though the cases that depend most on the k-mesh weren't among them. In 4 cases VASP, on the same structures, differed by up to 0.02 eV in the barrier (at most 8%) and up to 0.13 eV in the binding energy (29% of that one)."], "members": [{"member": "Nb in place of one Mo", "note": "A trap lies on the path, out of which the atom has to climb about 3.5 eV in r²SCAN+rVV10, more than the barrier from above. In r²SCAN+rVV10 the cell's moment is 4 μB at the upper landing and 0 at the top, so the barrier assumes that the spin changes freely on the way.", "r²SCAN+rVV10": 1.89, "HSE06+rVV10": 1.57, "rev-vdW-DF2": 1.61, "RPBE": 2.09}, {"member": "O in place of both S atoms of one column", "note": "From above the atom can stop at a height of 1.7 Å, but a way that never rises more than 0.1 eV above that leads on to a minimum that is 1.53 eV lower, in r²SCAN+rVV10 on the coarser k-mesh. So that minimum is taken as the landing.", "r²SCAN+rVV10": 3.33, "HSE06+rVV10": 3.11, "rev-vdW-DF2": 3.13, "RPBE": 3.26}, {"member": "O in place of one S of the upper face", "note": "From below the atom can stop at a height of -2.8 Å, but a way that never rises more than 0.1 eV above that leads on to a minimum that is 1.85 eV lower, in r²SCAN+rVV10 on the coarser k-mesh, if the spin changes freely. So that minimum is taken as the landing. A trap lies on the path, out of which the atom has to climb about 2.4 eV in r²SCAN+rVV10, more than the barrier from above.", "r²SCAN+rVV10": 1.57, "HSE06+rVV10": 1.05, "rev-vdW-DF2": 1.59, "RPBE": 1.75}, {"member": "Re in place of one Mo", "note": "In r²SCAN+rVV10 the cell's moment is 2 μB at the upper landing and 0 at the top, so the barrier assumes that the spin changes freely on the way.", "r²SCAN+rVV10": 3.04, "HSE06+rVV10": 2.58, "rev-vdW-DF2": 2.77, "RPBE": 3.03}, {"member": "a 21.8° tilt boundary of pentagons and heptagons, with Mo–Mo bonds", "note": "In r²SCAN+rVV10 the opening holds the atom 4.5 eV more tightly than the perfect sheet does, so getting away costs more than passing. The program couldn't confirm that the top is a first-order saddle.", "r²SCAN+rVV10": 0.75, "HSE06+rVV10": 0.53, "rev-vdW-DF2": 0.73, "RPBE": 0.76}, {"member": "a 21.8° tilt boundary of pentagons and heptagons, with S–S bonds", "note": "From above the atom relaxes as far as it does from below, so no barrier was found on the way in. What holds it back is the depth of its minimum. In r²SCAN+rVV10 the opening holds the atom 6.3 eV more tightly than the perfect sheet does, so getting away costs more than passing.", "r²SCAN+rVV10": 0.0}, {"member": "no defect", "note": "A trap lies on the path, out of which the atom has to climb about 3.2 eV in r²SCAN+rVV10, more than the barrier from above. In r²SCAN+rVV10 the cell's moment is 3 μB at the upper landing and 1 at the top, so the barrier assumes that the spin changes freely on the way. The top is a crossing of two electronic states, and not a smooth saddle. Other functionals would put that crossing elsewhere, so their single points there are probably too low.", "r²SCAN+rVV10": 1.5, "HSE06+rVV10": 0.94, "rev-vdW-DF2": 1.54, "RPBE": 1.89}, {"member": "one Mo vacancy", "note": "From above the atom relaxes as far as it does from below, so no barrier was found on the way in. What holds it back is the depth of its minimum. In r²SCAN+rVV10 the opening holds the atom 11.8 eV more tightly than the perfect sheet does, so getting away costs more than passing.", "r²SCAN+rVV10": 0.0}, {"member": "one S vacancy in the upper face", "note": "From below the atom can stop at a height of -2.5 Å, but a way that never rises more than 0.1 eV above that leads on to a minimum that is 1.19 eV lower, in r²SCAN+rVV10 on the coarser k-mesh, if the spin changes freely. So that minimum is taken as the landing. On the way from below the atom meets a trap, out of which it has to climb about 2.7 eV in r²SCAN+rVV10, more than the barrier from that side. In r²SCAN+rVV10 the cell's moment is 3 μB at the upper landing and 1 at the top, so the barrier assumes that the spin changes freely on the way.", "r²SCAN+rVV10": 3.49, "HSE06+rVV10": 3.48, "rev-vdW-DF2": 3.14, "RPBE": 3.3}, {"member": "two S vacancies, one in each face and as close as they can be", "note": "In r²SCAN+rVV10 the opening holds the atom 2.8 eV more tightly than the perfect sheet does, so getting away costs more than passing.", "r²SCAN+rVV10": 2.3, "HSE06+rVV10": 2.21, "rev-vdW-DF2": 2.22, "RPBE": 2.43}, {"member": "two neighbouring S vacancies in the upper face", "note": "A trap lies on the path, out of which the atom has to climb about 3.5 eV in r²SCAN+rVV10, more than the barrier from above. On the way from below the atom meets a trap, out of which it has to climb about 2.8 eV in r²SCAN+rVV10, more than the barrier from that side.", "r²SCAN+rVV10": 3.27, "HSE06+rVV10": 3.31, "rev-vdW-DF2": 3.28, "RPBE": 3.13}, {"member": "a vacancy of one Mo and three of its S neighbours (cut from the upper face)", "note": "From above the atom relaxes as far as it does from below, so no barrier was found on the way in. What holds it back is the depth of its minimum. From below, another drop stopped further out, at a height of -2.2 Å and 5.1 eV higher in r²SCAN+rVV10, and the hop in from there wasn't climbed. In r²SCAN+rVV10 the opening holds the atom 6.6 eV more tightly than the perfect sheet does, so getting away costs more than passing.", "r²SCAN+rVV10": 0.0}, {"member": "two neighbouring empty S columns", "note": "A trap lies on the path, out of which the atom has to climb about 1.9 eV in r²SCAN+rVV10, more than the barrier from above. In r²SCAN+rVV10 the opening holds the atom 4.2 eV more tightly than the perfect sheet does, so getting away costs more than passing.", "r²SCAN+rVV10": 1.55, "HSE06+rVV10": 1.51, "rev-vdW-DF2": 1.5, "RPBE": 1.75}, {"member": "three empty S columns about one ring", "note": "A trap lies on the path, out of which the atom has to climb about 1.2 eV in r²SCAN+rVV10, more than the barrier from above. In r²SCAN+rVV10 the opening holds the atom 4.9 eV more tightly than the perfect sheet does, so getting away costs more than passing.", "r²SCAN+rVV10": 0.92, "HSE06+rVV10": 0.89, "rev-vdW-DF2": 0.92, "RPBE": 1.11}]}, {"quantity": "the atom's binding energy in the deepest minimum that was found at the opening with the sheet's atoms in their places, from the free atom (positive where it binds), in eV", "methods_and_checks": ["Plane-wave PAW DFT in our DFT code, on a neutral, free-standing sheet. r²SCAN+rVV10 (in TaS₂ and NbS₂, rev-vdW-DF2) relaxed the minima and paths, which the learned potential PET-MAD-S 1.6 proposed, and the other functionals are single points at its structures. The barriers are unchecked, as we found no measured one for a metal's passage through a known opening. Against related measurements, mostly on supported sheets or bulk crystals, r²SCAN+rVV10 missed two of our marks. Taking a top under the free atom's energy plus 0.3 eV as passable, it gave 4 of 5 reported outcomes (3 of them inferred with DFT's help), but not the only one that was blocked, Au at bilayer silica. For K on graphene it gave a binding 46% (0.46 eV) stronger, and a height just over 7% lower, than those on graphite, against marks of 25% and 7%. It met our marks on 6 bond lengths in graphene's holes (1.2% off on average; 4 are EXAFS fits of N-doped carbon powders) and on adatoms' sites and magnetism (5 of 6 right, but not Co's site). The search can miss a lower path or minimum. A second one, with other random starts and twice the effort, moved 5 of 58 random cases' barriers by over 0.1 eV: one down by 0.4 eV (53%), and four up by 8 to 14%. Another learned potential led DFT to a barrier over 0.1 eV lower in 2 of 27 (by 4 to 5%), and to such a deeper minimum in 1 of 28 (by 7% of its binding). Cells about twice as large moved 10 barriers by 0.05 eV on average (1.5% of their mean, but 45% of the smallest), and their binding energies by up to 7%, though the cases that depend most on the k-mesh weren't among them. In 4 cases VASP, on the same structures, differed by up to 0.02 eV in the barrier (at most 8%) and up to 0.13 eV in the binding energy (29% of that one)."], "members": [{"member": "Nb in place of one Mo", "note": "In r²SCAN+rVV10 a minimum with an atom of the sheet out of its place lies 0.86 eV deeper.", "r²SCAN+rVV10": 3.77, "HSE06+rVV10": 3.5, "rev-vdW-DF2": 3.97, "RPBE": 2.94}, {"member": "O in place of both S atoms of one column", "r²SCAN+rVV10": 3.52, "HSE06+rVV10": 3.32, "rev-vdW-DF2": 3.64, "RPBE": 2.48}, {"member": "O in place of one S of the upper face", "r²SCAN+rVV10": 3.47, "HSE06+rVV10": 3.25, "rev-vdW-DF2": 3.58, "RPBE": 2.5}, {"member": "Re in place of one Mo", "note": "In r²SCAN+rVV10 a minimum with an atom of the sheet out of its place lies 0.36 eV deeper.", "r²SCAN+rVV10": 4.09, "HSE06+rVV10": 3.75, "rev-vdW-DF2": 4.13, "RPBE": 3.14}, {"member": "a 21.8° tilt boundary of pentagons and heptagons, with Mo–Mo bonds", "note": "The program couldn't confirm that the top is a first-order saddle.", "r²SCAN+rVV10": 6.16, "HSE06+rVV10": 6.25, "rev-vdW-DF2": 6.28, "RPBE": 5.08}, {"member": "a 21.8° tilt boundary of pentagons and heptagons, with S–S bonds", "r²SCAN+rVV10": 8.04, "HSE06+rVV10": 8.5, "rev-vdW-DF2": 8.1, "RPBE": 6.73}, {"member": "no defect", "note": "In r²SCAN+rVV10 a minimum with an atom of the sheet out of its place lies 0.64 eV deeper. The top is a crossing of two electronic states, and not a smooth saddle. Other functionals would put that crossing elsewhere, so their single points there are probably too low.", "r²SCAN+rVV10": 2.69, "HSE06+rVV10": 2.4, "rev-vdW-DF2": 2.83, "RPBE": 1.79}, {"member": "one Mo vacancy", "r²SCAN+rVV10": 13.48, "HSE06+rVV10": 13.97, "rev-vdW-DF2": 13.24, "RPBE": 12.03}, {"member": "one S vacancy in the upper face", "note": "In r²SCAN+rVV10 a minimum with an atom of the sheet out of its place lies 0.17 eV deeper.", "r²SCAN+rVV10": 4.71, "HSE06+rVV10": 4.71, "rev-vdW-DF2": 4.6, "RPBE": 3.61}, {"member": "two S vacancies, one in each face and as close as they can be", "r²SCAN+rVV10": 4.48, "HSE06+rVV10": 4.43, "rev-vdW-DF2": 4.66, "RPBE": 3.47}, {"member": "two neighbouring S vacancies in the upper face", "note": "In r²SCAN+rVV10 a minimum with an atom of the sheet out of its place lies 0.3 eV deeper.", "r²SCAN+rVV10": 5.03, "HSE06+rVV10": 4.79, "rev-vdW-DF2": 5.21, "RPBE": 4.15}, {"member": "a vacancy of one Mo and three of its S neighbours (cut from the upper face)", "r²SCAN+rVV10": 8.29, "HSE06+rVV10": 7.96, "rev-vdW-DF2": 8.47, "RPBE": 7.51}, {"member": "two neighbouring empty S columns", "note": "In its deepest minimum the guest has taken the site of one Mo, which it has pushed 1.8 Å away. That minimum still counts, as that atom keeps at least half of its bonds.", "r²SCAN+rVV10": 5.91, "HSE06+rVV10": 5.89, "rev-vdW-DF2": 6.01, "RPBE": 4.88}, {"member": "three empty S columns about one ring", "note": "In r²SCAN+rVV10 a minimum with an atom of the sheet out of its place lies 0.37 eV deeper.", "r²SCAN+rVV10": 6.59, "HSE06+rVV10": 6.21, "rev-vdW-DF2": 7.02, "RPBE": 5.77}]}]}